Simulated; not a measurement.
{"material": "amorphous SiO₂/largely crystalline HfO₂ with an oxide layer of 75% V and 25% Ge", "family": "dipole layers between amorphous silica and largely crystalline hafnia", "design": {"dopant": "Ge", "codopant": "V", "share": 75}, "added_cations_1e14_per_cm2": {"Ge": 1.81, "V": 5.44}, "method": "Learned potentials made this structure. NEP89 quenched the two films, and PET-MAD relaxed them, and then, with every mass set to 25 u, melted the middle of the stack at 5000 K, held it at 3200 K for 4.5 ps, cooled it to 1400 K in 9 ps and then to 100 K, and relaxed it. r²SCAN at 500 eV (PAW, Γ point, dipole correction) then relaxed it for up to 12 steps, towards 0.12 eV/Å. Atoms tagged 0 stayed where the potentials put them, and those tagged 2 moved as one body. The undoped stacks' and crystalline oxides' values were calculated beforehand in the DFT code, with the same PAW files. A threshold shift is the vacuum step of a blank, which is the same stack with a layer of HfO₂, less this stack's.", "check_against_measurements": "This method missed its check: for six elements, differences between mean shifts were 0.32 V off, where 0.25 was allowed and predicting no change gives 0.44. That supports a large change's direction, and not its size. The other quantities are unchecked. No measured shift was compared for Ge. No measured shift was compared for V.", "limits": "There is no silicon channel, gate metal or fixed charge, and the layer was put at the interface by hand. The potentials have no explicit long-range electrostatics. PET-MAD's energies favour large dipoles more than r²SCAN's do, so it probably exaggerates differences between layers. The slab's free faces can set its gap. The melt's height is fixed by an assumed volume for each oxide, which the added thickness mostly repeats.", "note": "This is one small glass. Its step scatters from glass to glass by 0.6 to 1.2 V, depending on the layer, so only the mean of many is a prediction. A state's shares are as the DFT code divides it among the atoms, and another division would give other shares.", "zero_of_the_shifts": "The blank only adds HfO₂ to HfO₂, which should shift nothing, yet its vacuum step lies 0.26 ± 0.05 V from that of the stack with no layer, for an unknown cause. So the zero of these shifts is unsure by about that much, and those from the blank were mostly more negative than the measured ones.", "threshold_shift_of_all_cells_V": {"mean": -0.283, "standard_error": 0.065, "cells": 126, "mean_from_the_stack_with_no_layer": -0.012}, "r2SCAN": {"vacuum_step_hafnia_less_silica_eV": 2.06, "slab_gap_eV": 0.432, "highest_filled_state_shares": {"O": 0.95, "Si": 0.0, "Hf": 0.05, "V": 0.0, "Ge": 0.0}, "lowest_empty_state_shares": {"O": 0.25, "Si": 0.03, "Hf": 0.0, "V": 0.72, "Ge": 0.0}, "threshold_shift_V": -3.35, "largest_force_left_eV_per_angstrom": 0.231, "dopants": {"Ge": {"effective_coordination_number": 4.9, "oxygen_bond_angstrom": 1.832, "share_of_its_oxygens_on_Si": 0.0, "share_of_its_oxygens_on_Hf": 0.78}, "V": {"effective_coordination_number": 3.53, "oxygen_bond_angstrom": 1.707, "share_of_its_oxygens_on_Si": 0.3, "share_of_its_oxygens_on_Hf": 0.39}}, "Si_O_Si_bridges": 44, "oxygens_on_one_Si": 7, "O_O_bonds": 0}, "structure_from_the_learned_potentials": {"cell_angstrom": [10.5, 10.5, 30.0], "elements": "O O O Si O Si Si Si Si O O O Si O O Si O O Si O Si O O Si O Si O Si O Si O O O O O Si O O Si O Si O O O O O O Si O O O O O O O Si O Si Si Si Si O Si O O O O O Si O O O O Hf O Hf Hf O O O O O O O O O Hf Hf O O O Hf O Hf O O O O Hf O Hf O O O Hf O Hf Hf O O O O Hf Hf Hf O Hf Hf O Hf O O O Hf Hf Hf O O O Hf O Hf O O O O O O O O Hf O O O O O O O O O V V O Ge O O O V O O O Ge O V V V O O O O O", "tags": "101001111001011111000011000010001111110101010010000100011110101101010100221221221222211121211122222122112111212212211112111122121221112121111222111111111111111111111111111", "positions_angstrom": [[2.612, 5.06, 10.408], [8.64, 5.703, 7.665], [2.176, 9.773, 9.347], [5.654, 4.928, 6.855], [6.681, 10.021, 8.965], [5.976, 0.944, 9.235], [2.696, 5.629, 11.918], [5.52, 5.986, 12.67], [1.458, 4.72, 9.346], [6.353, 4.644, 8.302], [8.553, 8.902, 7.547], [1.002, 2.615, 12.407], [1.719, 0.686, 8.646], [8.554, 0.946, 12.011], [9.194, 6.353, 11.157], [9.633, 10.304, 11.571], [4.577, 0.537, 9.991], [0.692, 0.251, 11.585], [2.967, 1.622, 6.077], [2.766, 3.223, 5.766], [8.082, 9.222, 9.044], [2.188, 3.916, 8.135], [7.614, 7.824, 9.748], [1.632, 1.533, 11.428], [8.873, 7.211, 5.518], [7.969, 4.474, 8.512], [9.904, 9.843, 5.506], [2.728, 4.519, 6.72], [1.446, 5.188, 12.818], [0.227, 0.651, 6.047], [0.451, 7.987, 6.888], [4.494, 1.259, 5.584], [6.938, 2.901, 12.831], [9.214, 9.882, 10.026], [8.188, 4.284, 10.066], [3.103, 8.522, 9.246], [1.555, 1.77, 9.819], [6.483, 5.972, 11.352], [8.563, 2.838, 6.124], [3.183, 1.606, 11.887], [8.208, 5.837, 6.094], [6.816, 1.862, 10.275], [2.876, 1.287, 7.671], [8.439, 4.229, 17.377], [8.455, 3.114, 7.738], [5.592, 3.574, 5.99], [4.141, 5.146, 12.43], [9.53, 8.482, 6.334], [0.432, 0.506, 7.663], [6.58, 5.996, 6.047], [1.726, 0.815, 5.385], [2.554, 7.264, 11.811], [4.114, 5.325, 6.981], [0.811, 6.047, 8.674], [7.326, 1.817, 5.709], [7.708, 7.053, 11.162], [3.641, 9.704, 12.185], [4.36, 0.542, 11.62], [3.883, 8.172, 11.892], [1.43, 6.865, 7.422], [7.083, 1.616, 11.883], [1.761, 5.754, 6.271], [9.414, 4.76, 10.983], [0.201, 4.166, 10.179], [8.563, 4.352, 5.438], [4.97, 7.524, 12.832], [5.712, 1.647, 7.822], [4.274, 8.169, 10.214], [5.797, 2.002, 6.252], [7.472, 7.999, 12.437], [2.737, 7.598, 8.052], [9.898, 2.016, 5.743], [8.142, 3.064, 22.802], [9.616, 10.063, 24.186], [9.391, 4.144, 12.466], [9.617, 3.063, 24.186], [1.778, 8.313, 23.083], [6.725, 8.206, 21.006], [0.412, 4.811, 24.554], [2.891, 6.563, 22.799], [6.728, 1.446, 20.809], [5.612, 6.565, 22.605], [8.47, 1.314, 24.615], [3.219, 4.813, 24.613], [8.14, 6.566, 22.802], [0.715, 3.684, 18.949], [5.229, 3.09, 20.433], [2.828, 8.267, 19.146], [0.411, 8.314, 24.557], [2.182, 4.874, 17.132], [5.611, 10.063, 22.605], [5.372, 10.061, 20.479], [4.167, 4.76, 20.804], [0.133, 6.578, 20.467], [0.365, 3.062, 22.598], [5.66, 1.313, 24.562], [2.894, 3.063, 22.798], [8.471, 8.315, 24.615], [4.365, 3.062, 24.189], [4.031, 10.058, 18.863], [7.029, 1.314, 23.09], [3.218, 1.314, 24.612], [0.676, 3.505, 14.897], [0.288, 8.024, 16.861], [7.03, 4.814, 23.088], [1.471, 9.961, 18.853], [5.29, 6.514, 20.529], [0.174, 10.048, 20.431], [0.362, 10.062, 22.599], [6.704, 4.77, 20.991], [0.363, 6.564, 22.6], [8.472, 4.816, 24.614], [7.908, 8.172, 19.254], [7.027, 8.314, 23.092], [1.781, 4.811, 23.083], [9.486, 8.376, 20.514], [2.66, 4.857, 19.264], [2.788, 1.152, 19.162], [9.424, 4.911, 20.801], [4.362, 10.063, 24.189], [8.611, 2.886, 19.528], [1.42, 6.627, 18.984], [1.501, 4.892, 20.989], [7.969, 4.902, 19.338], [1.779, 1.314, 23.082], [9.616, 6.564, 24.186], [7.234, 1.396, 17.831], [5.66, 4.812, 24.559], [9.368, 1.084, 20.878], [4.363, 6.562, 24.189], [5.615, 3.062, 22.604], [0.293, 3.729, 17.012], [1.632, 1.721, 17.472], [6.206, 3.753, 18.688], [3.218, 8.313, 24.611], [4.247, 8.328, 20.675], [0.411, 1.314, 24.554], [4.227, 1.274, 20.718], [1.521, 8.335, 20.927], [7.062, 10.003, 19.329], [10.312, 3.03, 20.612], [2.89, 10.063, 22.799], [8.14, 10.064, 22.802], [5.659, 8.313, 24.564], [3.911, 6.464, 19.035], [10.371, 5.64, 16.492], [6.7, 6.549, 19.068], [3.582, 3.024, 19.02], [9.248, 6.501, 18.787], [6.254, 5.447, 13.98], [8.496, 8.566, 13.798], [1.744, 6.602, 16.546], [9.744, 9.14, 12.661], [7.131, 3.026, 17.342], [2.833, 7.79, 17.125], [8.482, 4.109, 14.77], [6.27, 3.151, 15.768], [0.417, 3.902, 13.347], [5.796, 0.687, 12.318], [1.439, 1.376, 20.755], [8.115, 8.158, 17.219], [8.049, 1.105, 19.468], [2.016, 6.613, 14.98], [9.41, 7.17, 16.69], [0.188, 0.665, 17.23], [6.993, 3.855, 14.353], [0.327, 10.314, 15.9], [9.013, 7.326, 14.882], [7.765, 9.762, 14.513], [9.517, 0.086, 18.66], [9.73, 2.014, 16.738]]}, "structure_after_r2SCAN": {"cell_angstrom": [10.5, 10.5, 30.0], "elements": "O O O Si O Si Si Si Si O O O Si O O Si O O Si O Si O O Si O Si O Si O Si O O O O O Si O O Si O Si O O O O O O Si O O O O O O O Si O Si Si Si Si O Si O O O O O Si O O O O Hf O Hf Hf O O O O O O O O O Hf Hf O O O Hf O Hf O O O O Hf O Hf O O O Hf O Hf Hf O O O O Hf Hf Hf O Hf Hf O Hf O O O Hf Hf Hf O O O Hf O Hf O O O O O O O O Hf O O O O O O O O O V V O Ge O O O V O O O Ge O V V V O O O O O", "tags": "101001111001011111000011000010001111110101010010000100011110101101010100221221221222211121211122222122112111212212211112111122121221112121111222111111111111111111111111111", "positions_angstrom": [[2.721, 5.142, 10.364], [8.64, 5.703, 7.665], [2.197, 9.766, 9.302], [5.654, 4.928, 6.855], [6.681, 10.021, 8.965], [5.957, 0.935, 9.25], [2.899, 5.506, 11.94], [5.707, 5.966, 12.634], [1.52, 4.755, 9.376], [6.353, 4.644, 8.302], [8.553, 8.902, 7.547], [0.759, 2.426, 12.444], [1.719, 0.686, 8.646], [8.52, 0.926, 11.968], [9.285, 6.462, 11.048], [9.593, 10.235, 11.648], [4.558, 0.516, 10.004], [0.672, 0.108, 11.483], [2.967, 1.622, 6.077], [2.766, 3.223, 5.766], [8.082, 9.222, 9.044], [2.188, 3.916, 8.135], [7.593, 7.772, 9.608], [1.531, 1.448, 11.447], [8.873, 7.211, 5.518], [7.969, 4.474, 8.512], [9.904, 9.843, 5.506], [2.728, 4.519, 6.72], [1.858, 4.788, 12.903], [0.227, 0.651, 6.047], [0.451, 7.987, 6.888], [4.494, 1.259, 5.584], [6.954, 2.951, 12.748], [9.189, 9.783, 10.086], [8.318, 4.294, 10.046], [3.109, 8.506, 9.26], [1.517, 1.753, 9.828], [6.657, 5.982, 11.315], [8.563, 2.838, 6.124], [3.087, 1.538, 11.895], [8.208, 5.837, 6.094], [6.793, 1.875, 10.257], [2.876, 1.287, 7.671], [7.508, 4.486, 17.35], [8.455, 3.114, 7.738], [5.592, 3.574, 5.99], [4.393, 5.065, 12.305], [9.53, 8.482, 6.334], [0.432, 0.506, 7.663], [6.58, 5.996, 6.047], [1.726, 0.815, 5.385], [2.644, 7.122, 12.045], [4.114, 5.325, 6.981], [0.811, 6.047, 8.674], [7.326, 1.817, 5.709], [7.783, 7.135, 11.078], [3.668, 9.644, 12.205], [4.316, 0.52, 11.645], [3.918, 8.1, 11.985], [1.43, 6.865, 7.422], [7.064, 1.624, 11.874], [1.761, 5.754, 6.271], [9.488, 4.863, 11.008], [0.322, 4.231, 10.303], [8.563, 4.352, 5.438], [5.106, 7.482, 12.818], [5.712, 1.647, 7.822], [4.2, 8.07, 10.275], [5.797, 2.002, 6.252], [7.529, 8.199, 12.226], [2.737, 7.598, 8.052], [9.898, 2.016, 5.743], [7.343, 3.215, 22.834], [8.817, 10.214, 24.219], [9.504, 4.398, 12.555], [8.818, 3.214, 24.219], [0.979, 8.464, 23.116], [5.945, 8.369, 21.015], [-0.388, 4.962, 24.587], [2.092, 6.714, 22.831], [5.942, 1.596, 20.805], [4.813, 6.716, 22.638], [7.671, 1.465, 24.648], [2.42, 4.964, 24.646], [7.341, 6.717, 22.835], [-0.026, 3.801, 18.977], [4.442, 3.227, 20.489], [2.058, 8.391, 19.17], [-0.388, 8.465, 24.59], [1.568, 4.974, 17.181], [4.812, 10.214, 22.638], [4.589, 10.188, 20.519], [3.386, 4.915, 20.849], [-0.634, 6.705, 20.507], [-0.434, 3.213, 22.631], [4.861, 1.464, 24.594], [2.095, 3.214, 22.831], [7.672, 8.466, 24.648], [3.566, 3.213, 24.221], [3.235, 10.191, 18.901], [6.23, 1.466, 23.123], [2.419, 1.465, 24.644], [0.516, 3.473, 14.913], [-0.427, 8.065, 16.988], [6.231, 4.965, 23.121], [0.652, 10.141, 18.834], [4.533, 6.669, 20.568], [-0.622, 10.188, 20.475], [-0.437, 10.213, 22.632], [5.911, 4.903, 20.994], [-0.436, 6.715, 22.632], [7.673, 4.967, 24.647], [7.133, 8.343, 19.251], [6.228, 8.466, 23.124], [0.982, 4.963, 23.116], [8.7, 8.502, 20.511], [1.923, 5.002, 19.345], [2.027, 1.299, 19.235], [8.637, 5.057, 20.79], [3.563, 10.214, 24.222], [7.843, 3.033, 19.492], [0.662, 6.732, 19.01], [0.702, 5.034, 21.022], [7.167, 5.038, 19.339], [0.98, 1.465, 23.115], [8.817, 6.715, 24.219], [6.498, 1.525, 17.811], [4.861, 4.964, 24.592], [8.57, 1.233, 20.894], [3.564, 6.713, 24.222], [4.816, 3.214, 22.637], [-0.224, 3.722, 17.04], [0.956, 1.834, 17.47], [5.382, 3.846, 18.692], [2.419, 8.464, 24.644], [3.452, 8.469, 20.711], [-0.388, 1.465, 24.587], [3.441, 1.4, 20.776], [0.738, 8.496, 20.919], [6.257, 10.149, 19.323], [9.52, 3.175, 20.646], [2.091, 10.215, 22.832], [7.34, 10.215, 22.835], [4.86, 8.464, 24.597], [3.161, 6.619, 19.072], [9.7, 5.63, 16.587], [5.946, 6.714, 19.096], [2.807, 3.157, 19.085], [8.506, 6.627, 18.773], [6.458, 5.456, 13.935], [8.295, 8.655, 13.839], [1.022, 6.644, 16.588], [9.72, 9.239, 12.879], [6.362, 3.163, 17.359], [2.088, 7.871, 17.118], [8.384, 3.773, 14.927], [5.857, 3.176, 15.582], [0.486, 3.854, 13.365], [5.749, 0.736, 12.318], [0.64, 1.515, 20.779], [7.404, 8.214, 17.194], [7.263, 1.254, 19.479], [1.169, 6.589, 14.99], [8.723, 7.172, 16.863], [-0.516, 0.71, 17.344], [6.917, 3.774, 14.369], [-0.446, 10.372, 16.002], [8.506, 7.383, 14.92], [7.43, 9.829, 14.429], [8.718, 0.176, 18.696], [9.065, 2.122, 16.894]]}, "run_times": ["melt and quench of 2 cells with the learned potential PET-MAD, 64 runs (171 atoms): 2,425 to 5,981 s each on 4 vCPUs (AMD EPYC, Intel Xeon).", "r²SCAN relaxation, 128 runs (171 atoms): 120 to 1,253 s each on 16 vCPUs (AMD EPYC, Intel Xeon).", "HSE06 single point, 4 runs (171 atoms): 640 to 1,909 s each on 16 vCPUs (AMD EPYC, Intel Xeon)."]}